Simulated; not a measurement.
{"formula": "Ru2CrGa", "space_group": "P4/mmm", "property": "orbital make-up of the electronic states", "method": {"name": "r²SCAN, with Löwdin's projections of the states", "program": "our DFT code", "known_error": "In our tests on 61 crystals, our DFT code and VASP agreed within 0.05 eV on a centre and 1 point on a share nine times in ten, but another choice of orbitals often changes a share by 10 to 60% of itself, and typically moves a centre by 0.1 eV, or by 0.3 for an early metal's d and 0.7 for a metal's p."}, "notes": ["Our DFT code projects the states on free atoms' orbitals, made orthogonal by Löwdin's method, and our own script averages over energy, so counts and shares are approximate.", "A shell's centre is the mean energy of the middle 80% of its filled states, over all its element's atoms, and its marks are the means around their 10% and 90% points. Its count includes its share of the bonds, so a formally empty shell has one too.", "Energies are from the Fermi level, and states are counted down to −12 eV, or −17 for Cr 3d, Ga 4s and Ga 4p. A shell may have gaps between its marks, so its centre is a mean and needn't be a level. Weight in a distant band can pull a mark far out, and the centre too.", "Densities of states are of both spins, and are converged to about 5%, except beside narrow peaks and in dips. Those at the Fermi level are averaged over about 0.1 eV, so beside a steep edge they take in its tail.", "The rest of the states lies in shells that aren't named, such as most elements' outer s, or in no orbital, as between the atoms. Most metals' empty p shells aren't projected on, so their neighbours' counts and shares take in part of that weight.", "The remaining notes are on the crystal's structure and ground state.", "r²SCAN puts the magnetic metals Cr, Fe and Co too low in energy beside many of their compounds, so one that has been made can seem unstable, most of all where that element is among its competing phases.", "r²SCAN can give a metal moments that are too large, or that the real one lacks, and can choose the wrong order."], "caution": "The crystal's structure or ground state is in some doubt; see the notes after the results.", "structure": {"cell": {"a": 2.965, "c": 6.018}, "sites": [["Ru", "2g", 0, 0, 0.2458], ["Cr", "1c", 0.5, 0.5, 0], ["Ga", "1d", 0.5, 0.5, 0.5]], "relaxed_in": "r²SCAN", "starting_structure": "a calculated one from the Open Quantum Materials Database"}, "values": {"filled_shells": {"Ru 4d": {"electrons_per_atom": 7.4, "centre_eV": -2.63, "lower_mark_eV": -4.9, "upper_mark_eV": -0.8}, "Cr 3d": {"electrons_per_atom": 4.9, "centre_eV": -2.34, "lower_mark_eV": -4.5, "upper_mark_eV": -0.5}, "Ga 4s": {"electrons_per_atom": 1.0, "centre_eV": -7.51, "lower_mark_eV": -9.7, "upper_mark_eV": -3.0}, "Ga 4p": {"electrons_per_atom": 2.1, "centre_eV": -4.02, "lower_mark_eV": -7.7, "upper_mark_eV": -1.1}}, "states_at_the_fermi_level_per_eV_per_atom": 0.44, "mean_states_per_eV_per_atom_in_ranges_from_the_fermi_level": {"−1.5 to 0 eV": 1.08, "−0.3 to 0 eV": 0.5, "0 to 0.3 eV": 0.52, "0 to 1.5 eV": 0.69}, "shares_at_the_fermi_level_percent": {"Cr 3d": 48, "Ru 4d": 43, "Ga 4p": 3, "Ga 4s": 2, "the rest": 5}, "states_at_the_fermi_level_per_eV_per_atom_of_its_element": {"Ru 4d": 0.38, "Cr 3d": 0.84, "Ga 4s": 0.027, "Ga 4p": 0.044}}, "ground_state": {"method": "r²SCAN", "program": "our DFT code", "energy_above_hull_meV_per_atom": 16, "magnetic_order": "antiferromagnetic", "kind_of_order_is_decided_in_this_method": false}, "notes_on_the_results": {"notes": ["Within 1.5 eV of the Fermi level the density of states, per eV and atom and averaged over about 0.1 eV, is highest (1.53) at −1.25 eV. Within 1.5 eV of the Fermi level it is lowest (0.41) at +0.05 eV.", "The remaining notes are on the crystal's structure and ground state.", "The crystal lies 16 meV per atom above another structure of this formula, one from the Materials Project in space group Fm-3m.", "The magnetic order is undecided, since the lowest states are too close to rank with confidence.", "In its magnetic order, a distortion shifts atoms by up to 0.02 Å, which is averaged out in the structure that is given."]}, "run_times": {"this_property": ["Our DFT code, r²SCAN single point with density of states (16 atoms, 300 k-points, 1,408-point k-mesh for the density of states, spin-polarised): 80 s on 16 vCPUs (AMD EPYC)."]}}